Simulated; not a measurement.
{"series": "on several surfaces: VCl₄ binds at X–H and loses Cl as HCl", "what_changes": "the surface", "about": "These values are gathered from the members' own records, and the series may have further members that aren't given here. A pair of members is compared in the methods that have both. The methods disagree on it if two put it in opposite orders, each by more than any stated margin, and it's otherwise too close to tell if one is within that margin. Signs are counted likewise. A percentage is null where the mean size is within the margin. Agreement between methods doesn't show that they're right.", "quantities": [{"quantity": "the barrier from the lowest earlier minimum on the surface to the saddle, in eV"}, {"quantity": "the largest rise on the whole way from the reactants to the products, any desorption included, in eV"}, {"quantity": "the saddle's energy from the gas, in eV", "methods_and_checks": [{"for": ["Si(100)-(2×1), with one H on each dimer atom"], "about": "Plane-wave PAW DFT on slabs in the DFT code, with no zero-point terms. A learned potential proposed the structures, r²SCAN+rVV10 converged them, and any other method is a single point on those. This sort of step hasn't been checked against measurements. Where 17 of our saddles' energies from the gas were set against experiments, mostly for small molecules on silicon and metals, r²SCAN+rVV10 was off by 0.38 eV on average (70% of their mean size), and too low in 16. On the same structures the error was 0.30 eV (55%) in rev-vdW-DF2, 0.28 eV (51%) in RPBE. RPBE has no dispersion term, so can put a state that dispersion binds, as it does a large adsorbed molecule, far too high. The methods' agreement is therefore also counted without it. A value “on a cluster” is a hybrid's on the slab, corrected to the named method on a cluster that is cut from it, and so isn't independent of that hybrid's."}, {"for": ["hydroxylated monoclinic HfO₂(-111), with 2.3 terminal OH and 2.3 bridging OH per nm²", "hydroxylated α-Al₂O₃(0001), with 15.3 bridging OH per nm²"], "about": "Plane-wave PAW DFT on slabs in the DFT code, with no zero-point terms. A learned potential proposed the structures, r²SCAN+rVV10 converged them, and any other method is a single point on those. This sort of step missed our check against measurements. Against 4 measured apparent activation energies, of silanes with silica's OH and of water with Al–CH₃, with zero-point terms added, r²SCAN+rVV10 was off by 0.27 eV on average (31% of their mean size), and too low in 2. On the same structures the error was 0.26 eV (30%) in HSE06-D3(BJ), 0.28 eV (33%) in rev-vdW-DF2, 0.48 eV (56%) in RPBE. Of 5 differences over 0.3 eV between those cases, r²SCAN+rVV10 had the right sign in 3, and was off by 0.45 eV (55%) on average. One reference was measured in supercritical CO₂, and one is our slope through two measured rates. No barrier of a metal precursor, or on a nitride, was checked. As a rough test of energies, one molecule's ligand exchanges in r²SCAN+rVV10 released this share of a whole cycle's measured heat, which includes the film's condensation: 72% for Al₂O₃. RPBE has no dispersion term, so can put a state that dispersion binds, as it does a large adsorbed molecule, far too high. The methods' agreement is therefore also counted without it."}, {"for": ["α-cristobalite SiO₂(101) with 4.9 single silanols per nm²", "β-Si₃N₄(0001) with 6.0 NH₂ and 6.0 NH per nm²"], "about": "Plane-wave PAW DFT on slabs in the DFT code, with no zero-point terms. A learned potential proposed the structures, r²SCAN+rVV10 converged them, and any other method is a single point on those. This sort of step missed our check against measurements. Against 4 measured apparent activation energies, of silanes with silica's OH and of water with Al–CH₃, with zero-point terms added, r²SCAN+rVV10 was off by 0.27 eV on average (31% of their mean size), and too low in 2. On the same structures the error was 0.26 eV (30%) in HSE06-D3(BJ), 0.28 eV (33%) in rev-vdW-DF2, 0.48 eV (56%) in RPBE. Of 5 differences over 0.3 eV between those cases, r²SCAN+rVV10 had the right sign in 3, and was off by 0.45 eV (55%) on average. One reference was measured in supercritical CO₂, and one is our slope through two measured rates. No barrier of a metal precursor, or on a nitride, was checked. As a rough test of energies, one molecule's ligand exchanges in r²SCAN+rVV10 released this share of a whole cycle's measured heat, which includes the film's condensation: 72% for Al₂O₃. RPBE has no dispersion term, so can put a state that dispersion binds, as it does a large adsorbed molecule, far too high. The methods' agreement is therefore also counted without it. A value “on a cluster” is a hybrid's on the slab, corrected to the named method on a cluster that is cut from it, and so isn't independent of that hybrid's."}], "members": [{"member": "Si(100)-(2×1), with one H on each dimer atom", "r²SCAN+rVV10": 0.86, "HSE06-D3(BJ)": 0.64, "rev-vdW-DF2": 0.8, "RPBE": 1.96, "ωB97M-V on a cluster": 0.93}, {"member": "hydroxylated monoclinic HfO₂(-111), with 2.3 terminal OH and 2.3 bridging OH per nm²", "note": "The path rises with no saddle."}, {"member": "hydroxylated α-Al₂O₃(0001), with 15.3 bridging OH per nm²", "note": "Its own record lists a doubt.", "r²SCAN+rVV10": -0.54, "HSE06-D3(BJ)": -0.74, "rev-vdW-DF2": -0.36, "RPBE": 1.23}, {"member": "α-cristobalite SiO₂(101) with 4.9 single silanols per nm²", "r²SCAN+rVV10": -0.02, "HSE06-D3(BJ)": -0.1, "rev-vdW-DF2": 0.09, "RPBE": 0.94, "ωB97M-V on a cluster": -0.02}, {"member": "β-Si₃N₄(0001) with 6.0 NH₂ and 6.0 NH per nm²", "note": "Its own record lists a doubt. A deeper minimum, in which a bond had already parted, isn't counted.", "r²SCAN+rVV10": 0.01, "HSE06-D3(BJ)": -0.13, "rev-vdW-DF2": 0.14, "RPBE": 1.31, "ωB97M-V on a cluster": -0.02}], "agreement": {"margin": 0.03, "all methods but RPBE and ωB97M-V on a cluster": {"on_each_member's_sign": {"agree": 2, "disagree": 2}, "on_each_pair's_order": {"agree": 5, "disagree": 0, "too_close_to_tell": 1}}, "all methods": {"on_each_member's_sign": {"agree": 1, "disagree": 3}, "on_each_pair's_order": {"agree": 4, "disagree": 1, "too_close_to_tell": 1}}, "HSE06-D3(BJ) against r²SCAN+rVV10": {"on_each_member's_sign": {"agree": 2, "disagree": 0, "too_close_to_tell": 2}, "on_each_pair's_order": {"agree": 5, "disagree": 0, "too_close_to_tell": 1}, "mean_difference": -0.16, "mean_absolute_difference_as_percent_of_the_mean_size": 44.8, "mean_absolute_difference_in_changes_between_members_as_percent_of_their_mean_size": 11.3}, "rev-vdW-DF2 against r²SCAN+rVV10": {"on_each_member's_sign": {"agree": 2, "disagree": 0, "too_close_to_tell": 2}, "on_each_pair's_order": {"agree": 5, "disagree": 0, "too_close_to_tell": 1}, "mean_difference": 0.09, "mean_absolute_difference_as_percent_of_the_mean_size": 33.6, "mean_absolute_difference_in_changes_between_members_as_percent_of_their_mean_size": 17.5}, "RPBE against r²SCAN+rVV10": {"on_each_member's_sign": {"agree": 1, "disagree": 1, "too_close_to_tell": 2}, "on_each_pair's_order": {"agree": 4, "disagree": 1, "too_close_to_tell": 1}, "mean_difference": 1.28, "mean_absolute_difference_as_percent_of_the_mean_size": 358.7, "mean_absolute_difference_in_changes_between_members_as_percent_of_their_mean_size": 62.2}, "ωB97M-V on a cluster against r²SCAN+rVV10": {"on_each_member's_sign": {"agree": 1, "disagree": 0, "too_close_to_tell": 2}, "on_each_pair's_order": {"agree": 2, "disagree": 0, "too_close_to_tell": 1}, "mean_difference": 0.0133, "mean_absolute_difference_as_percent_of_the_mean_size": 11.2, "mean_absolute_difference_in_changes_between_members_as_percent_of_their_mean_size": 11.4}}}, {"quantity": "the adsorption energy, in eV", "methods_and_checks": [{"for": ["Si(100)-(2×1), with one H on each dimer atom"], "about": "Plane-wave PAW DFT on slabs in the DFT code, with no zero-point terms. A learned potential proposed the structures, r²SCAN+rVV10 converged them, and any other method is a single point on those. This sort of step hasn't been checked against measurements. Where 17 of our saddles' energies from the gas were set against experiments, mostly for small molecules on silicon and metals, r²SCAN+rVV10 was off by 0.38 eV on average (70% of their mean size), and too low in 16. On the same structures the error was 0.30 eV (55%) in rev-vdW-DF2, 0.28 eV (51%) in RPBE. RPBE has no dispersion term, so can put a state that dispersion binds, as it does a large adsorbed molecule, far too high. The methods' agreement is therefore also counted without it. A value “on a cluster” is a hybrid's on the slab, corrected to the named method on a cluster that is cut from it, and so isn't independent of that hybrid's."}, {"for": ["hydroxylated α-Al₂O₃(0001), with 15.3 bridging OH per nm²"], "about": "Plane-wave PAW DFT on slabs in the DFT code, with no zero-point terms. A learned potential proposed the structures, r²SCAN+rVV10 converged them, and any other method is a single point on those. This sort of step missed our check against measurements. Against 4 measured apparent activation energies, of silanes with silica's OH and of water with Al–CH₃, with zero-point terms added, r²SCAN+rVV10 was off by 0.27 eV on average (31% of their mean size), and too low in 2. On the same structures the error was 0.26 eV (30%) in HSE06-D3(BJ), 0.28 eV (33%) in rev-vdW-DF2, 0.48 eV (56%) in RPBE. Of 5 differences over 0.3 eV between those cases, r²SCAN+rVV10 had the right sign in 3, and was off by 0.45 eV (55%) on average. One reference was measured in supercritical CO₂, and one is our slope through two measured rates. No barrier of a metal precursor, or on a nitride, was checked. As a rough test of energies, one molecule's ligand exchanges in r²SCAN+rVV10 released this share of a whole cycle's measured heat, which includes the film's condensation: 72% for Al₂O₃. RPBE has no dispersion term, so can put a state that dispersion binds, as it does a large adsorbed molecule, far too high. The methods' agreement is therefore also counted without it."}, {"for": ["α-cristobalite SiO₂(101) with 4.9 single silanols per nm²", "β-Si₃N₄(0001) with 6.0 NH₂ and 6.0 NH per nm²"], "about": "Plane-wave PAW DFT on slabs in the DFT code, with no zero-point terms. A learned potential proposed the structures, r²SCAN+rVV10 converged them, and any other method is a single point on those. This sort of step missed our check against measurements. Against 4 measured apparent activation energies, of silanes with silica's OH and of water with Al–CH₃, with zero-point terms added, r²SCAN+rVV10 was off by 0.27 eV on average (31% of their mean size), and too low in 2. On the same structures the error was 0.26 eV (30%) in HSE06-D3(BJ), 0.28 eV (33%) in rev-vdW-DF2, 0.48 eV (56%) in RPBE. Of 5 differences over 0.3 eV between those cases, r²SCAN+rVV10 had the right sign in 3, and was off by 0.45 eV (55%) on average. One reference was measured in supercritical CO₂, and one is our slope through two measured rates. No barrier of a metal precursor, or on a nitride, was checked. As a rough test of energies, one molecule's ligand exchanges in r²SCAN+rVV10 released this share of a whole cycle's measured heat, which includes the film's condensation: 72% for Al₂O₃. RPBE has no dispersion term, so can put a state that dispersion binds, as it does a large adsorbed molecule, far too high. The methods' agreement is therefore also counted without it. A value “on a cluster” is a hybrid's on the slab, corrected to the named method on a cluster that is cut from it, and so isn't independent of that hybrid's."}], "members": [{"member": "Si(100)-(2×1), with one H on each dimer atom", "r²SCAN+rVV10": -0.39, "HSE06-D3(BJ)": -0.49, "rev-vdW-DF2": -0.37, "RPBE": 0.36, "ωB97M-V on a cluster": -0.45}, {"member": "hydroxylated α-Al₂O₃(0001), with 15.3 bridging OH per nm²", "note": "Its own record lists a doubt. In its adsorbed state a bond of the surface's own has already changed.", "r²SCAN+rVV10": -1.78, "HSE06-D3(BJ)": -2.07, "rev-vdW-DF2": -1.62, "RPBE": -0.28}, {"member": "α-cristobalite SiO₂(101) with 4.9 single silanols per nm²", "r²SCAN+rVV10": -0.65, "HSE06-D3(BJ)": -0.72, "rev-vdW-DF2": -0.51, "RPBE": 0.24, "ωB97M-V on a cluster": -0.75}, {"member": "β-Si₃N₄(0001) with 6.0 NH₂ and 6.0 NH per nm²", "note": "Its own record lists a doubt. A deeper minimum, in which a bond had already parted, isn't counted.", "r²SCAN+rVV10": -1.01, "HSE06-D3(BJ)": -1.16, "rev-vdW-DF2": -0.81, "RPBE": 0.25, "ωB97M-V on a cluster": -1.13}], "agreement": {"margin": 0.03, "all methods but RPBE and ωB97M-V on a cluster": {"on_each_member's_sign": {"agree": 4, "disagree": 0}, "on_each_pair's_order": {"agree": 6, "disagree": 0}}, "all methods": {"on_each_member's_sign": {"agree": 1, "disagree": 3}, "on_each_pair's_order": {"agree": 5, "disagree": 0, "too_close_to_tell": 1}}, "HSE06-D3(BJ) against r²SCAN+rVV10": {"on_each_member's_sign": {"agree": 4, "disagree": 0}, "on_each_pair's_order": {"agree": 6, "disagree": 0}, "mean_difference": -0.152, "mean_absolute_difference_as_percent_of_the_mean_size": 15.9, "mean_absolute_difference_in_changes_between_members_as_percent_of_their_mean_size": 15.7}, "rev-vdW-DF2 against r²SCAN+rVV10": {"on_each_member's_sign": {"agree": 4, "disagree": 0}, "on_each_pair's_order": {"agree": 6, "disagree": 0}, "mean_difference": 0.13, "mean_absolute_difference_as_percent_of_the_mean_size": 13.6, "mean_absolute_difference_in_changes_between_members_as_percent_of_their_mean_size": 12.4}, "RPBE against r²SCAN+rVV10": {"on_each_member's_sign": {"agree": 1, "disagree": 3}, "on_each_pair's_order": {"agree": 5, "disagree": 0, "too_close_to_tell": 1}, "mean_difference": 1.1, "mean_absolute_difference_as_percent_of_the_mean_size": 114.9, "mean_absolute_difference_in_changes_between_members_as_percent_of_their_mean_size": 57.8}, "ωB97M-V on a cluster against r²SCAN+rVV10": {"on_each_member's_sign": {"agree": 3, "disagree": 0}, "on_each_pair's_order": {"agree": 3, "disagree": 0}, "mean_difference": -0.0933, "mean_absolute_difference_as_percent_of_the_mean_size": 13.7, "mean_absolute_difference_in_changes_between_members_as_percent_of_their_mean_size": 9.7}}}, {"quantity": "the reaction energy, in eV", "methods_and_checks": [{"for": ["Si(100)-(2×1), with one H on each dimer atom"], "about": "Plane-wave PAW DFT on slabs in the DFT code, with no zero-point terms. A learned potential proposed the structures, r²SCAN+rVV10 converged them, and any other method is a single point on those. This sort of step hasn't been checked against measurements. Where 17 of our saddles' energies from the gas were set against experiments, mostly for small molecules on silicon and metals, r²SCAN+rVV10 was off by 0.38 eV on average (70% of their mean size), and too low in 16. On the same structures the error was 0.30 eV (55%) in rev-vdW-DF2, 0.28 eV (51%) in RPBE. RPBE has no dispersion term, so can put a state that dispersion binds, as it does a large adsorbed molecule, far too high. The methods' agreement is therefore also counted without it. A value “on a cluster” is a hybrid's on the slab, corrected to the named method on a cluster that is cut from it, and so isn't independent of that hybrid's."}, {"for": ["hydroxylated monoclinic HfO₂(-111), with 2.3 terminal OH and 2.3 bridging OH per nm²", "hydroxylated α-Al₂O₃(0001), with 15.3 bridging OH per nm²"], "about": "Plane-wave PAW DFT on slabs in the DFT code, with no zero-point terms. A learned potential proposed the structures, r²SCAN+rVV10 converged them, and any other method is a single point on those. This sort of step missed our check against measurements. Against 4 measured apparent activation energies, of silanes with silica's OH and of water with Al–CH₃, with zero-point terms added, r²SCAN+rVV10 was off by 0.27 eV on average (31% of their mean size), and too low in 2. On the same structures the error was 0.26 eV (30%) in HSE06-D3(BJ), 0.28 eV (33%) in rev-vdW-DF2, 0.48 eV (56%) in RPBE. Of 5 differences over 0.3 eV between those cases, r²SCAN+rVV10 had the right sign in 3, and was off by 0.45 eV (55%) on average. One reference was measured in supercritical CO₂, and one is our slope through two measured rates. No barrier of a metal precursor, or on a nitride, was checked. As a rough test of energies, one molecule's ligand exchanges in r²SCAN+rVV10 released this share of a whole cycle's measured heat, which includes the film's condensation: 72% for Al₂O₃. RPBE has no dispersion term, so can put a state that dispersion binds, as it does a large adsorbed molecule, far too high. The methods' agreement is therefore also counted without it."}, {"for": ["α-cristobalite SiO₂(101) with 4.9 single silanols per nm²", "β-Si₃N₄(0001) with 6.0 NH₂ and 6.0 NH per nm²"], "about": "Plane-wave PAW DFT on slabs in the DFT code, with no zero-point terms. A learned potential proposed the structures, r²SCAN+rVV10 converged them, and any other method is a single point on those. This sort of step missed our check against measurements. Against 4 measured apparent activation energies, of silanes with silica's OH and of water with Al–CH₃, with zero-point terms added, r²SCAN+rVV10 was off by 0.27 eV on average (31% of their mean size), and too low in 2. On the same structures the error was 0.26 eV (30%) in HSE06-D3(BJ), 0.28 eV (33%) in rev-vdW-DF2, 0.48 eV (56%) in RPBE. Of 5 differences over 0.3 eV between those cases, r²SCAN+rVV10 had the right sign in 3, and was off by 0.45 eV (55%) on average. One reference was measured in supercritical CO₂, and one is our slope through two measured rates. No barrier of a metal precursor, or on a nitride, was checked. As a rough test of energies, one molecule's ligand exchanges in r²SCAN+rVV10 released this share of a whole cycle's measured heat, which includes the film's condensation: 72% for Al₂O₃. RPBE has no dispersion term, so can put a state that dispersion binds, as it does a large adsorbed molecule, far too high. The methods' agreement is therefore also counted without it. A value “on a cluster” is a hybrid's on the slab, corrected to the named method on a cluster that is cut from it, and so isn't independent of that hybrid's."}], "members": [{"member": "Si(100)-(2×1), with one H on each dimer atom", "r²SCAN+rVV10": 0.64, "HSE06-D3(BJ)": 0.28, "rev-vdW-DF2": 0.6, "RPBE": 1.19, "ωB97M-V on a cluster": 0.3}, {"member": "hydroxylated monoclinic HfO₂(-111), with 2.3 terminal OH and 2.3 bridging OH per nm²", "note": "Its own record lists a doubt. Its largest rise ends at a product far above its lowest.", "r²SCAN+rVV10": -2.05, "HSE06-D3(BJ)": -2.34, "rev-vdW-DF2": -1.66, "RPBE": -0.62}, {"member": "hydroxylated α-Al₂O₃(0001), with 15.3 bridging OH per nm²", "note": "Its own record lists a doubt.", "r²SCAN+rVV10": -1.43, "HSE06-D3(BJ)": -1.69, "rev-vdW-DF2": -1.24, "RPBE": -0.23}, {"member": "α-cristobalite SiO₂(101) with 4.9 single silanols per nm²", "note": "In RPBE another of its products lies lower.", "r²SCAN+rVV10": -0.23, "HSE06-D3(BJ)": -0.33, "rev-vdW-DF2": -0.1, "RPBE": 0.5}, {"member": "β-Si₃N₄(0001) with 6.0 NH₂ and 6.0 NH per nm²", "note": "Its own record lists a doubt. A deeper minimum, in which a bond had already parted, isn't counted.", "r²SCAN+rVV10": -0.27, "HSE06-D3(BJ)": -0.52, "rev-vdW-DF2": -0.22, "RPBE": 0.36, "ωB97M-V on a cluster": -0.53}], "agreement": {"margin": 0.03, "all methods but RPBE and ωB97M-V on a cluster": {"on_each_member's_sign": {"agree": 5, "disagree": 0}, "on_each_pair's_order": {"agree": 10, "disagree": 0}}, "all methods": {"on_each_member's_sign": {"agree": 3, "disagree": 2}, "on_each_pair's_order": {"agree": 10, "disagree": 0}}, "HSE06-D3(BJ) against r²SCAN+rVV10": {"on_each_member's_sign": {"agree": 5, "disagree": 0}, "on_each_pair's_order": {"agree": 10, "disagree": 0}, "mean_difference": -0.252, "mean_absolute_difference_as_percent_of_the_mean_size": 27.3, "mean_absolute_difference_in_changes_between_members_as_percent_of_their_mean_size": 8.5}, "rev-vdW-DF2 against r²SCAN+rVV10": {"on_each_member's_sign": {"agree": 5, "disagree": 0}, "on_each_pair's_order": {"agree": 10, "disagree": 0}, "mean_difference": 0.144, "mean_absolute_difference_as_percent_of_the_mean_size": 17.3, "mean_absolute_difference_in_changes_between_members_as_percent_of_their_mean_size": 15.2}, "RPBE against r²SCAN+rVV10": {"on_each_member's_sign": {"agree": 3, "disagree": 2}, "on_each_pair's_order": {"agree": 10, "disagree": 0}, "mean_difference": 0.908, "mean_absolute_difference_as_percent_of_the_mean_size": 98.3, "mean_absolute_difference_in_changes_between_members_as_percent_of_their_mean_size": 35.4}, "ωB97M-V on a cluster against r²SCAN+rVV10": {"on_each_member's_sign": {"agree": 2, "disagree": 0}, "on_each_pair's_order": {"agree": 1, "disagree": 0}, "mean_difference": -0.3, "mean_absolute_difference_as_percent_of_the_mean_size": 65.9, "mean_absolute_difference_in_changes_between_members_as_percent_of_their_mean_size": 8.8}}}]}